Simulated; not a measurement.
{"formula": "LaZrSb", "space_group": "P4/nmm", "property": "plasma frequency and Fermi velocity", "method": {"name": "r²SCAN+rVV10", "program": "The DFT code and BoltzTraP2 26.3.1", "known_error": "In our tests on 28 metals, its plasma frequencies missed the measured ones by 13% in the median and were mostly too high, most of all in the magnets Fe and FeSn, at 1.7 and 2.6 times the measured."}, "notes": ["BoltzTraP2 interpolated the bands from 126 irreducible k-points. The sums over the Fermi surface are at 300 K, without spin–orbit coupling. The plasma frequency is Drude's, unscreened. All electrons are taken to have one mean free path λ, which isn't calculated. Correlations that make electrons heavier are left out.", "These are the figures of the magnetic order that is given, and can change much with that order.", "The remaining notes are on the crystal's structure and ground state.", "r²SCAN+rVV10 can give a metal moments that are too large, or that the real one lacks, and can choose the wrong order."], "caution": "The crystal's structure or ground state is in some doubt; see the notes after the results.", "values": {"plasma_frequency_eV": 3.16, "rms_fermi_velocity_1e5_m_per_s": 4.55, "resistivity_times_mean_free_path_1e-16_ohm_m2": 23.1, "lowest_plasma_frequency_eV": 1.78, "highest_plasma_frequency_eV": 3.67, "resistivity_times_mean_free_path_along_best_axis_1e-16_ohm_m2": 17.2, "resistivity_times_mean_free_path_along_worst_axis_1e-16_ohm_m2": 74.6, "spin_polarisation_of_current_percent": 23}, "structure": {"origin_choice": 2, "cell": {"a": 4.394, "c": 8.727}, "sites": [["La", "2c", 0.25, 0.25, 0.3567], ["Zr", "2a", 0.75, 0.25, 0], ["Sb", "2c", 0.25, 0.25, 0.7601]], "relaxed_in": "r²SCAN+rVV10", "starting_structure": "a calculated one from the Alexandria database"}, "ground_state": {"method": "r²SCAN+rVV10", "program": "dft", "energy_above_hull_meV_per_atom": 34, "magnetic_order": "ferromagnetic", "kind_of_order_is_decided_in_this_method": false}, "notes_on_the_results": {"notes": ["The plasma frequency is 3.67 eV in the ab plane and 1.78 along c, with a root mean square of 3.16.", "The resistivity times λ is 17.2 × 10⁻¹⁶ Ω m² in the ab plane and 74.6 along c, with a harmonic mean of 23.1.", "The mean plasma frequency is 2.48 eV for the majority spin and 1.96 eV for the minority spin, which add in squares. In these sums the two spins have 0.25 and 0.27 states per eV and atom, with root-mean-square velocities of 5.15 and 3.92 × 10⁵ m/s. With one relaxation time, the current's spin polarisation is 23%, in favour of the majority spin.", "The remaining notes are on the crystal's structure and ground state.", "The magnetic order is undecided, since the lowest states are too close to rank with confidence."]}, "run_times": {"this_property": ["r²SCAN+rVV10 single point with band energies, 3 runs (6 atoms, 512 k-points, spin-polarised): from 13 s (bands at 56 k-points) to 20 s (bands at 320 k-points) on 16 vCPUs (AMD EPYC), summing to 49 s.", "BoltzTraP2, band interpolation and Boltzmann transport, 2 runs (6 atoms, 8 bands): 4 s (56 irreducible k-points) and 4 s (126 irreducible k-points) on 4 vCPUs (AMD EPYC).", "Together these used 14 vCPU-minutes."]}}